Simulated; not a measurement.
{"series": "added O (1 for each (1×1) cell), on H-ended (100) faces of the class: group IV", "what_changes": "the material, and with it the slab's cell and thickness", "about": "These values are gathered from the members' own records, and the series may have further members that aren't given here. A pair of members is compared in the methods that have both. The methods disagree on it if two put it in opposite orders, each by more than any stated margin, and it's otherwise too close to tell if one is within that margin. Signs are counted likewise. A percentage is null where the mean size is within the margin. Agreement between methods doesn't show that they're right.", "quantities": [{"quantity": "the mean energy of 1/2 O₂(g) → O(surface), in eV", "methods_and_checks": ["r²SCAN+rVV10, on the lowest structures that a search on learned potentials and DFT's relaxations found. A mean or a change counts from the starting surface. RPBE, rev-vdW-DF2 and HSE06 are single points on the r²SCAN+rVV10 structures and lattice, and of those only rev-vdW-DF2 has dispersion. The cell keeps the untreated lattice, so a modified layer can be strained. Energies have no zero-point, thermal or spin–orbit terms, and none is a barrier. Against measurements, r²SCAN+rVV10 overbound atoms on metals by a mean 12% of their bonds (28% for halogens), where RPBE erred by 5%, and its shifts of levels were off by 38%. Both missed our marks. No binding energy was checked on a semiconductor."], "members": [{"member": "Ge(100)-(2×1), with one H on each dimer atom, at 6.3 per nm²", "note": "Back bonds broken in the cell: 3. Added atoms that lie beneath a neighbour: 0.", "r²SCAN+rVV10": -2.7, "RPBE": -2.33, "rev-vdW-DF2": -2.62, "HSE06": -2.58}, {"member": "Si₀.₅Ge₀.₅(100)-(2×1), with one H on each dimer atom, at 6.5 per nm²", "note": "Back bonds broken in the cell: 13. Added atoms that lie beneath a neighbour: 4. Atoms other than H, N, O, S and halogens that lie over 1.2 Å from the starting places that they best match: 2 Ge (up to 4.1 Å) and 2 Si (up to 2.9 Å; 2 lifted by over 1.5 Å, and at most 2.4). New bonds among the surface's own atoms: 3 Ge–Si and 2 Ge–Ge.", "r²SCAN+rVV10": -3.95, "RPBE": -3.37, "rev-vdW-DF2": -3.79, "HSE06": -3.76}, {"member": "diamond(100)-(2×1), with one H on each dimer atom, at 15.8 per nm²", "note": "The added atoms lie on the surface, and break none of its back bonds.", "r²SCAN+rVV10": -1.71, "RPBE": -1.19, "rev-vdW-DF2": -1.68, "HSE06": -1.59}], "agreement": {"margin": 0.03, "all methods": {"on_each_member's_sign": {"agree": 3, "disagree": 0}, "on_each_pair's_order": {"agree": 3, "disagree": 0}}, "RPBE against r²SCAN+rVV10": {"on_each_member's_sign": {"agree": 3, "disagree": 0}, "on_each_pair's_order": {"agree": 3, "disagree": 0}, "mean_difference": 0.49, "mean_absolute_difference_as_percent_of_the_mean_size": 17.6, "mean_absolute_difference_in_changes_between_members_as_percent_of_their_mean_size": 9.4}, "rev-vdW-DF2 against r²SCAN+rVV10": {"on_each_member's_sign": {"agree": 3, "disagree": 0}, "on_each_pair's_order": {"agree": 3, "disagree": 0}, "mean_difference": 0.09, "mean_absolute_difference_as_percent_of_the_mean_size": 3.2, "mean_absolute_difference_in_changes_between_members_as_percent_of_their_mean_size": 5.8}, "HSE06 against r²SCAN+rVV10": {"on_each_member's_sign": {"agree": 3, "disagree": 0}, "on_each_pair's_order": {"agree": 3, "disagree": 0}, "mean_difference": 0.143, "mean_absolute_difference_as_percent_of_the_mean_size": 5.1, "mean_absolute_difference_in_changes_between_members_as_percent_of_their_mean_size": 3.1}}}, {"quantity": "the rise of the vacuum level over the slab's inside, in eV", "methods_and_checks": [{"for": ["Ge(100)-(2×1), with one H on each dimer atom, at 6.3 per nm²", "Si₀.₅Ge₀.₅(100)-(2×1), with one H on each dimer atom, at 6.5 per nm²"], "about": "r²SCAN+rVV10, on the lowest structures that a search on learned potentials and DFT's relaxations found. A mean or a change counts from the starting surface. RPBE, rev-vdW-DF2 and HSE06 are single points on the r²SCAN+rVV10 structures and lattice, and of those only rev-vdW-DF2 has dispersion. The cell keeps the untreated lattice, so a modified layer can be strained. Energies have no zero-point, thermal or spin–orbit terms, and none is a barrier. Against measurements, r²SCAN+rVV10 overbound atoms on metals by a mean 12% of their bonds (28% for halogens), where RPBE erred by 5%, and its shifts of levels were off by 38%. Both missed our marks. No binding energy was checked on a semiconductor. A rebuilt layer's shift of levels depends on the structure that its search ended in, which all the methods share. In 76 such layers a second search moved it by a mean 22% (0.24 eV) in r²SCAN+rVV10, and by up to 2 eV, with a change of sign. It moved 78 plain overlayers' shifts by a mean 4%, and seven of those by 0.05 to 0.5 eV."}, {"for": ["diamond(100)-(2×1), with one H on each dimer atom, at 15.8 per nm²"], "about": "r²SCAN+rVV10, on the lowest structures that a search on learned potentials and DFT's relaxations found. A mean or a change counts from the starting surface. RPBE, rev-vdW-DF2 and HSE06 are single points on the r²SCAN+rVV10 structures and lattice, and of those only rev-vdW-DF2 has dispersion. The cell keeps the untreated lattice, so a modified layer can be strained. Energies have no zero-point, thermal or spin–orbit terms, and none is a barrier. Against measurements, r²SCAN+rVV10 overbound atoms on metals by a mean 12% of their bonds (28% for halogens), where RPBE erred by 5%, and its shifts of levels were off by 38%. Both missed our marks. No binding energy was checked on a semiconductor."}], "members": [{"member": "Ge(100)-(2×1), with one H on each dimer atom, at 6.3 per nm²", "r²SCAN+rVV10": 0.71, "RPBE": 0.63, "rev-vdW-DF2": 0.67, "HSE06": 0.8}, {"member": "Si₀.₅Ge₀.₅(100)-(2×1), with one H on each dimer atom, at 6.5 per nm²", "r²SCAN+rVV10": 0.15, "RPBE": 0.13, "rev-vdW-DF2": 0.14, "HSE06": 0.19}, {"member": "diamond(100)-(2×1), with one H on each dimer atom, at 15.8 per nm²", "r²SCAN+rVV10": 2.17, "RPBE": 2.07, "rev-vdW-DF2": 2.12, "HSE06": 2.33}], "agreement": {"margin": 0.03, "all methods": {"on_each_member's_sign": {"agree": 3, "disagree": 0}, "on_each_pair's_order": {"agree": 3, "disagree": 0}}, "RPBE against r²SCAN+rVV10": {"on_each_member's_sign": {"agree": 3, "disagree": 0}, "on_each_pair's_order": {"agree": 3, "disagree": 0}, "mean_difference": -0.0667, "mean_absolute_difference_as_percent_of_the_mean_size": 6.6, "mean_absolute_difference_in_changes_between_members_as_percent_of_their_mean_size": 4.0}, "rev-vdW-DF2 against r²SCAN+rVV10": {"on_each_member's_sign": {"agree": 3, "disagree": 0}, "on_each_pair's_order": {"agree": 3, "disagree": 0}, "mean_difference": -0.0333, "mean_absolute_difference_as_percent_of_the_mean_size": 3.3, "mean_absolute_difference_in_changes_between_members_as_percent_of_their_mean_size": 2.0}, "HSE06 against r²SCAN+rVV10": {"on_each_member's_sign": {"agree": 3, "disagree": 0}, "on_each_pair's_order": {"agree": 3, "disagree": 0}, "mean_difference": 0.0967, "mean_absolute_difference_as_percent_of_the_mean_size": 9.6, "mean_absolute_difference_in_changes_between_members_as_percent_of_their_mean_size": 5.9}}}]}